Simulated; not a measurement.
{"formula": "BaAsSe3", "space_group": "Pna2_1", "property": "Bader charges", "method": {"name": "r²SCAN+rVV10, with Bader's analysis of the density", "program": "our DFT code", "known_error": "In our tests on over 100 crystals, our DFT code's and VASP's mean charges of an element differed by 0.01 e in the median, and by about 0.3 e at most, in perchlorates, where our DFT code's match a calculation with all the electrons."}, "notes": ["Sites are numbered by element in the order of the structure's list, and are given only where an element's atoms differ by 0.05 e or more.", "A Bader charge is not an oxidation state: in a salt it's usually smaller, and in an alloy it also counts how the atoms share the space.", "Our own script averages the atoms' charges, and gives any maximum of the density on a bond between two like atoms of a non-metal or metalloid to those atoms.", "Electrons between the atoms, as in an electride, count as an atom's unless the density has a maximum there."], "values": {"mean_charges_e": {"Ba": 1.48, "As": 0.52, "Se": -0.67}, "charges_of_unlike_sites_e": {"Se1": -0.59, "Se2": -0.7, "Se3": -0.72}, "mean_basin_volumes_Å3": {"Ba": 27.2, "As": 19.6, "Se": 33.6}}, "structure": {"cell": {"a": 8.829, "b": 6.957, "c": 9.608}, "sites": [["Ba", "4a", 0.0899, 0.0527, 0], ["As", "4a", 0.0956, 0.5443, 0.2261], ["Se", "4a", 0.0224, 0.4355, 0.4971], ["Se", "4a", 0.1982, 0.8396, 0.2887], ["Se", "4a", 0.2059, 0.8255, 0.7147]], "relaxed_in": "r²SCAN+rVV10", "starting_structure": "a calculated one from the Alexandria database"}, "ground_state": {"method": "r²SCAN+rVV10", "program": "our DFT code", "energy_above_hull_meV_per_atom": 95, "magnetic_order": "none"}, "notes_on_the_results": {"notes": ["The remaining notes are on the crystal's structure and ground state.", "Another structure of this formula, one built by analogy with a form of BaPSe₃, in space group P2_1/c, lies 85 meV per atom below the crystal."]}, "run_times": {"this_property": ["Our DFT code, r²SCAN+rVV10 single point with Bader charges (20 atoms, 160 k-points): 26 s on 16 vCPUs (AMD EPYC)."]}}